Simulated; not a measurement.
{"formula": "Ba6Ir2Au", "space_group": "P-31m", "property": "orbital make-up of the electronic states", "method": {"name": "r²SCAN, with Löwdin's projections of the states", "program": "our DFT code", "known_error": "In our tests on 61 crystals, our DFT code and VASP agreed within 0.05 eV on a centre and 1 point on a share nine times in ten, but another choice of orbitals often changes a share by 10 to 60% of itself, and typically moves a centre by 0.1 eV, or by 0.3 for an early metal's d and 0.7 for a metal's p."}, "notes": ["Our DFT code projects the states on free atoms' orbitals, made orthogonal by Löwdin's method, and our own script averages over energy, so counts and shares are approximate.", "A shell's centre is the mean energy of the middle 80% of its filled states, over all its element's atoms, and its marks are the means around their 10% and 90% points. Its count includes its share of the bonds, so a formally empty shell has one too.", "Energies are from the Fermi level, and states are counted down to −12 eV, or −17 for Ba 5p. A shell may have gaps between its marks, so its centre is a mean and needn't be a level. Weight in a distant band can pull a mark far out, and the centre too.", "Densities of states are of both spins, and are converged to about 5%, except beside narrow peaks and in dips. Those at the Fermi level are averaged over about 0.1 eV, so beside a steep edge they take in its tail.", "The rest of the states lies in shells that aren't named, such as most elements' outer s, or in no orbital, as between the atoms. Most metals' empty p shells aren't projected on, so their neighbours' counts and shares take in part of that weight.", "The empty d shell of Ba is projected on for the shares, and not for the counts.", "The d shell of Ba is wide enough to take in part of the neighbours' states, so its weight at the Fermi level can be too high.", "These states are calculated without spin–orbit coupling, which would split Au 5d, Ba 5p and Ir 5d."], "structure": {"cell": {"a": 7.774, "c": 7.521}, "sites": [["Ba", "6k", 0.3486, 0, 0.2251], ["Ir", "2c", "1/3", "2/3", 0], ["Au", "1b", 0, 0, 0.5]], "relaxed_in": "r²SCAN", "starting_structure": "a calculated one from the Alexandria database"}, "values": {"filled_shells": {"Ba 5p": {"electrons_per_atom": 6.0, "centre_eV": -13.88, "lower_mark_eV": -14.1, "upper_mark_eV": -13.7}, "Ir 5d": {"electrons_per_atom": 8.9, "centre_eV": -1.66, "lower_mark_eV": -2.1, "upper_mark_eV": -1.4}, "Au 5d": {"electrons_per_atom": 9.9, "centre_eV": -4.4, "lower_mark_eV": -4.4, "upper_mark_eV": -4.4}}, "states_at_the_fermi_level_per_eV_per_atom": 0.56, "mean_states_per_eV_per_atom_in_ranges_from_the_fermi_level": {"−1.5 to 0 eV": 0.78, "−0.3 to 0 eV": 0.67, "0 to 0.3 eV": 0.53, "0 to 1.5 eV": 0.97}, "shares_at_the_fermi_level_percent": {"Ba 5d": 57, "Ir 5d": 5, "the rest": 38}, "states_at_the_fermi_level_per_eV_per_atom_of_its_element": {"Ba 5d": 0.48, "Ir 5d": 0.14, "Au 5d": 0.015}}, "ground_state": {"method": "r²SCAN", "program": "our DFT code", "energy_above_hull_meV_per_atom": 29, "magnetic_order": "none"}, "notes_on_the_results": {"notes": ["Within 1.5 eV of the Fermi level the density of states, per eV and atom and averaged over about 0.1 eV, is highest (3.92) at the lower end of that range. Unaveraged, it is under 0.002, as in a gap or a very light band, from about −1.32 to −0.82 eV."]}, "run_times": {"this_property": ["Our DFT code, r²SCAN single point with density of states, 2 runs (9 atoms, 180 k-points, 900-point k-mesh for the density of states): 23 to 25 s each on 16 vCPUs (AMD EPYC).", "Of these, the runs added for the analysis of the shells (methods run: r²SCAN) used 6.1 vCPU-minutes.", "Of these, the runs added for the analysis of the Fermi level (methods run: r²SCAN) used 6.7 vCPU-minutes.", "A calculation may also rest on runs that weren't added for it."]}}